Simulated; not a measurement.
{"formula": "Rb2CeThSe4", "space_group": "P2/m", "property": "magnetic ground state among collinear orders", "method": {"name": "r²SCAN+rVV10", "program": "dft", "known_error": "On compounds of Ce, Yb and the actinides in our tests, it told rightly whether a magnet has a net moment or is an antiferromagnet in 29 of 41, and gave moments to 30 of 43 that have no magnetic order. Its competing phases and elements may have used any of our builds. Put on one zero, their energies agreed within 0.13 meV per atom in nine of ten, but about one magnetic run in fifty ended in another state."}, "notes": ["The moments are spins alone, and a site's is that within a sphere whose radius is about 0.4 of its atom's shortest bond.", "The values with spin–orbit coupling rest on a further run, with no atom moved and the spins started along c. All the others leave it out. A small change in Ce's spin doesn't show that the coupling matters little.", "r²SCAN leaves the 4f electron of trivalent Ce at the Fermi level, which can make an insulator a metal. A partly filled 4f shell has several states in r²SCAN, and a calculation can end in one that is up to 0.1 eV per atom above the lowest.", "r²SCAN+rVV10 can give a metal moments that are too large, or that the real one lacks, and can choose the wrong order.", "The moment on Ce is the spin alone, without the orbital moment, which opposes the spin and is usually larger."], "caution": "Some of these results are doubtful; see the notes after them.", "structure": {"cell": {"a": 7.506, "b": 4.318, "c": 8.322, "beta": 107.37}, "sites": [["Rb", "1a", 0, 0, 0], ["Rb", "1e", 0.5, 0.5, 0], ["Ce", "1f", 0, 0.5, 0.5], ["Th", "1g", 0.5, 0, 0.5], ["Se", "2m", 0.243, 0, 0.7067], ["Se", "2n", 0.2699, 0.5, 0.2931]], "relaxed_in": "r²SCAN+rVV10", "starting_structure": "a calculated one from the Alexandria database"}, "values": {"magnetic_order": "antiferromagnetic", "kind_of_order_is_decided_in_this_method": false, "net_moment_μB_per_formula_unit": 0.0, "site_moments_μB": {"Ce": [1.15, -1.15], "Th": [0.11, -0.11]}, "with_spin_orbit": {"sizes_of_spin_moments_μB": {"Ce": 1.13}}, "without_it_on_the_same_k_points": {"sizes_of_spin_moments_μB": {"Ce": 1.15}}, "list_of_orders": [{"order": "the ground state's order (spins opposed in none of the Ce–Ce pairs at 4.32 Å, none at 7.51 Å and all at 8.32 Å)", "energy_meV_per_magnetic_atom": -5.1}, {"order": "parallel spins", "energy_meV_per_magnetic_atom": 0}, {"order": "spins opposed in all of the Ce–Ce pairs at 4.32 Å, all at 7.51 Å and all at 8.32 Å", "energy_meV_per_magnetic_atom": 4.1}, {"order": "spins opposed in all of the Ce–Ce pairs at 4.32 Å, all at 7.51 Å and none at 8.32 Å", "energy_meV_per_magnetic_atom": 4.2}]}, "ground_state": {"method": "r²SCAN+rVV10", "program": "dft", "energy_above_hull_meV_per_atom": 32}, "notes_on_the_results": {"notes": ["By their coarse meshes of k-points, the list's energies can be several meV off.", "The magnetic order is undecided, since the lowest states are too close to rank with confidence. One of them has a net moment of 1.5 μB per formula unit, and the values are for another. Spins are parallel out to 7.51 Å, and opposed in all of the Ce–Ce pairs at 8.32 Å and in none at 8.64 Å. The spins form alternating (001) layers, 7.9 Å apart.", "This is the lowest state found from nine collinear starts. The list's distances and energies, per Ce, are from rougher runs with fewer k-points, on the structure relaxed from parallel spins. With the full k-points, and relaxed only where that promised a gain, this state lies 2.6 meV per Ce below parallel spins. Relaxing this order promised next to no gain, so its structure is the one to which the parallel start relaxed. The list leaves out further states, from +6.0 up."]}}